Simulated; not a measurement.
{"formula": "Ba2Cu3O4Cl2", "space_group": "I4/mmm", "property": "the elastic constants, and the bulk, shear and Young's moduli, in a hybrid", "method": {"name": "small strains in a hybrid, starting from the crystal as relaxed in HSEsol", "program": "dft", "run_in": "HSEsol", "as_run": ["There are no reliable elastic constants in HSEsol. A cell loses over half of its gap, as it does where the electrons end in another state."], "in_general": "The crystal is strained slightly along each independent direction, in the hybrid that relaxed it and its own magnetic order. Each cell's atoms are relaxed on a coarse k-mesh, and r²SCAN's change of stress on a fine one corrects for that, except in a magnetic or correlated insulator, or where a strain nearly closes r²SCAN's gap. The moduli are Hill's means at 0 K. The DFT code relaxes the crystal and each strained cell's atoms, and gives the stresses. Our own scripts combine them and fit the constants."}, "caution": "Some of these results are doubtful; see the notes after them.", "structure": {"cell": {"a": 5.455, "c": 13.849}, "sites": [["Ba", "4e", 0, 0, 0.3626], ["Cu", "2a", 0, 0, 0], ["Cu", "4c", 0, 0.5, 0], ["O", "8h", 0.2479, 0.2479, 0], ["Cl", "4d", 0, 0.5, 0.25]], "relaxed_in": "HSEsol", "starting_structure": "a measured one from the Crystallography Open Database"}, "values": {"bulk_modulus_in_GPa": null, "shear_modulus_in_GPa": null, "Young's_modulus_in_GPa": null}, "notes_on_the_results": {"notes": ["There are no reliable elastic constants in HSEsol. A cell loses over half of its gap, as it does where the electrons end in another state.", "A linear fit to the stresses all the same gives, in GPa, C₁₁ = 208, C₁₂ = 80.4, C₁₃ = 31.6, C₃₃ = 40.2, C₄₄ = 16.4, C₆₆ = 36.9 (atoms relaxed under strains of about 1%, x along a and y in the plane of a and b, averaged over magnetic domains). Hill's mean of those gives a bulk modulus of 61.1 GPa and a shear modulus of 28.9 GPa. These numbers may be far off, and don't count as results."]}, "run_times": {"this_calculation": ["HSEsol relaxation in a fixed cell for the elastic constants, 7 runs (11 atoms, 64 k-points, spin-polarised): from 10 min (4 steps) to 36 min (6 steps) on 16 vCPUs, summing to 2.6 h."]}}